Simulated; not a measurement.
{"formula": "CaMn3Al9", "space_group": "C2/m", "property": "orbital make-up of the electronic states", "method": {"name": "r²SCAN, with Löwdin's projections of the states", "program": "our DFT code", "known_error": "In our tests on 61 crystals, our DFT code and VASP agreed within 0.05 eV on a centre and 1 point on a share nine times in ten, but another choice of orbitals often changes a share by 10 to 60% of itself, and typically moves a centre by 0.1 eV, or by 0.3 for an early metal's d and 0.7 for a metal's p."}, "notes": ["Our DFT code projects the states on free atoms' orbitals, made orthogonal by Löwdin's method, and our own script averages over energy, so counts and shares are approximate.", "A shell's centre is the mean energy of the middle 80% of its filled states, over all its element's atoms, and its marks are the means around their 10% and 90% points. Its count includes its share of the bonds, so a formally empty shell has one too.", "Energies are from the Fermi level, and states are counted down to −12 eV, or −17 for Al 3p. A shell may have gaps between its marks, so its centre is a mean and needn't be a level. Weight in a distant band can pull a mark far out, and the centre too.", "Densities of states are of both spins, and are converged to about 5%, except beside narrow peaks and in dips. Those at the Fermi level are averaged over about 0.1 eV, so beside a steep edge they take in its tail.", "The rest of the states lies in shells that aren't named, such as most elements' outer s, or in no orbital, as between the atoms. Most metals' empty p shells aren't projected on, so their neighbours' counts and shares take in part of that weight.", "The empty d shell of Ca is projected on for the shares, and not for the counts.", "The d shell of Ca is wide enough to take in part of the neighbours' states, so its weight at the Fermi level can be too high.", "The remaining notes are on the crystal's structure and ground state.", "r²SCAN can give a metal moments that are too large, or that the real one lacks, and can choose the wrong order."], "caution": "The crystal's structure or ground state is in some doubt; see the notes after the results.", "structure": {"cell": {"a": 5.136, "b": 12.822, "c": 6.805, "beta": 111.55}, "sites": [["Ca", "2a", 0, 0, 0], ["Mn", "2d", 0, 0.5, 0.5], ["Mn", "4e", 0.25, 0.25, 0], ["Al", "2c", 0, 0, 0.5], ["Al", "8j", 0.0983, 0.3865, 0.2187], ["Al", "8j", 0.1784, 0.1756, 0.3427]], "relaxed_in": "r²SCAN", "starting_structure": "a calculated one from the Materials Project"}, "values": {"filled_shells": {"Mn 3d": {"electrons_per_atom": 5.9, "centre_eV": -2.47, "lower_mark_eV": -4.2, "upper_mark_eV": -0.7}, "Al 3p": {"electrons_per_atom": 2.3, "centre_eV": -3.79, "lower_mark_eV": -7.9, "upper_mark_eV": -0.9}}, "states_at_the_fermi_level_per_eV_per_atom": 0.39, "mean_states_per_eV_per_atom_in_ranges_from_the_fermi_level": {"−1.5 to 0 eV": 0.49, "−0.3 to 0 eV": 0.35, "0 to 0.3 eV": 0.42, "0 to 1.5 eV": 0.5}, "shares_at_the_fermi_level_percent": {"Mn 3d": 40, "Al 3p": 37, "Ca 3d": 6, "the rest": 18}, "states_at_the_fermi_level_per_eV_per_atom_of_its_element": {"Ca 3d": 0.29, "Mn 3d": 0.67, "Al 3p": 0.21}}, "ground_state": {"method": "r²SCAN", "program": "our DFT code", "energy_above_hull_meV_per_atom": 3, "magnetic_order": "antiferromagnetic"}, "notes_on_the_results": {"notes": ["Within 1.5 eV of the Fermi level the density of states, per eV and atom and averaged over about 0.1 eV, is highest (0.66) at +0.85 eV. Within 1.5 eV of the Fermi level it is lowest (0.34) at −0.15 eV.", "The remaining notes are on the crystal's structure and ground state.", "Against the structure on which the magnetic orders were first compared, the lowest one's relaxation strains the crystal by up to 1.5% and shifts atoms by up to 0.05 Å."]}, "run_times": {"this_property": ["Our DFT code, r²SCAN single point with density of states, 2 runs (26 atoms, 112 k-points, 832-point k-mesh for the density of states, spin-polarised): 86 to 97 s each on 16 vCPUs (AMD EPYC).", "Of these, the runs added for the analysis of the shells (methods run: r²SCAN) used 23 vCPU-minutes.", "Of these, the runs added for the analysis of the Fermi level (methods run: r²SCAN) used 26 vCPU-minutes.", "A calculation may also rest on runs that weren't added for it."]}}